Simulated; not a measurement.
{"film": "amorphous In–Ga–Zn oxide (In:Ga:Zn = 1:3:6)", "defect": "two H in an oxygen vacancy", "method": "Plane-wave PAW DFT in VASP 6.6.1, with the potentials In_d, Ga_d_GW, Zn, O and H, at 450 eV, in a periodic amorphous cell of about 72 metal atoms, made self-consistent at the one k-point (¼, ¼, ¼). Each run begins with a rough one in PBEsol, which in a charged cell gives a BRMIX warning, as it starts from neutral atoms. Every run is a single point at a structure that r²SCAN relaxed in our DFT code, in a cell that a learned potential had quenched. A defect's structure is a minimum from a search about one site. It needn't be the lowest there, nor its charge the stable one. The cell has one defect for about 100 O, and a uniform background cancels any charge. Its O are matched to the perfect film's by the least movement, which also names any vacant site, and a distance from the defect is from the nearest of that site and its H. r²SCAN and LAK are meta-GGAs, and HSE06 is a screened hybrid. A shift is a core electron's binding energy, as XPS sees it, less its element's mean in the perfect cell. An initial-state shift has no hole, and is that of the depth of r²SCAN's 1s level, for the metals too. A shift with the hole comes from the cost in total energy of taking an electron from one atom's O 1s, In 3d, Ga 2p or Zn 2p shell and out of the cell, while the valence electrons relax, without spin, and the atoms and the other core electrons are held. That cost less the 1s level's depth is set against its mean over eight O, or two atoms of that metal, drawn at random from the perfect cell, and the difference is added to the initial-state shift. A defect's cell is aligned with the perfect one on the levels of the half of the atoms that lie furthest from the defect. The atoms described are any hydroxyl's O, the nearest metal to any H on metal and, where electrons are trapped, the nearby metal or pair of metals whose spheres gain most s electrons in r²SCAN. Beside an H, those must also match the metals that hold the electrons in our DFT code. If that leaves no O or no metal, the most changed one is added, which is that within 4 Å whose 1s level the defect moves most, up or down. In, Ga and Zn count as bonded to O within 2.65, 2.35 and 2.5 Å, and to H within 2.45, 2.2 and 2.25, and H to O within 1.3.", "film's_making": "The film is modelled by 8 cubic, periodic and stoichiometric cells of 154 atoms, with no surface and no hydrogen of their own. A learned potential cooled each from a melt, at 10 K/ps from 1,900 to 700 K, at no pressure. r²SCAN relaxed the cells to zero pressure, though a cube keeps a shear stress of about 1 GPa, and aged them: it put a vacancy (neutral, and +2) or a proton at each O, or a hydride beside each metal atom, relaxed, undid that and relaxed again, and kept any form that was over 0.04 eV lower with no O–O or metal–metal bond. A wider search can still find lower ones. A sputtered or ALD film isn't made so, and its structure may differ.", "known_errors": "An initial-state shift can have the wrong sign beside a defect: in our first 450 or so defects, r²SCAN's hole added 0.4 to 1.0 eV at a hydroxyl, and took 0.3 to 1.0 eV from a metal with trapped electrons, 0.2 ± 0.1 from a hydride's metal and 0.1 ± 0.2 from an O beside a vacancy. Beside a charged defect that was alone, with no free carriers, the shifts would be roughly 0.2 eV higher for each positive charge and lower for each negative one, which can be 100% of them, and that isn't added. The few drawn atoms leave the zero of the shifts with a hole unsure by about 0.04 eV, or 8% of a shift of 0.5 eV. In five defects' cells, a cutoff of 600 eV or four k-points moved r²SCAN's shifts by at most 0.01 eV, or 2% of their mean size. Between gases, such shifts were within about 5% of those of PySCF with all electrons, though each metal had only two or three gases. No larger cell was tried, and no second code has repeated a film.", "lab_check": "Against hydroxyls' measured O 1s shifts in eight crystalline hydroxides and oxyhydroxides, r²SCAN's were 14% (0.16 eV) off on average, mostly too small, which passes our bar of 25%. LAK's and HSE06's were 12% off. In amorphous InGaZnO₄, ZnGa₂O₄ and ZnAl₂O₄, seven separations of O 1s from a metal's line, less the same in that metal's own oxide, were 92% (0.23 eV) off in r²SCAN, which misses that bar, though the sources themselves scatter by 0.1 to 0.3 eV. The shifts of metal–metal bonds in GaSe and InSe had the right sign and were 33% too small, but are too few for a test. No shift at a vacancy or a hydride was checked.", "series": "XPS shifts: pairs of H in oxygen vacancies in amorphous In–Ga–Zn oxide (In:Ga:Zn = 1:3:6)", "cell": {"name": "cell 7, site 91", "atoms_with_no_defect": "In7 Ga21 Zn42 O84", "side_Å": 12.59, "film's_density_g/cm³": 5.44}, "charge": "+2", "hydrogen_is": "one H on metal and a hydroxyl", "metals_about_the_vacant_site_in_the_perfect_film": "Zn4", "atoms_within_4_Å_of_the_defect_or_described_below,_by_their_numbers_in_this_cell,_xyz_in_Å": "the vacant site: -0.27 -0.51 -0.19; H 153: 0.00 0.00 0.00; H 154: -2.88 1.79 1.45; O 83: -2.89 1.78 0.44; Zn 63: 0.37 0.63 -1.47; Zn 67: 0.93 0.26 1.38; O 72: -2.61 1.68 3.13; Ga 27: -4.70 2.19 -0.03; Zn 41: -3.19 -0.22 0.08; Zn 43: -1.59 3.38 -0.18; Zn 68: -0.75 2.40 2.93; O 137: -5.22 3.05 1.48; Zn 48: 0.65 -2.41 -1.94; O 109: -2.92 -1.02 1.77; O 100: -0.70 2.36 -1.46; O 148: 2.03 -1.24 1.63; O 145: 2.20 -1.44 -1.56; In 0: -1.98 -0.27 3.47; O 80: -0.49 0.21 -3.14; Zn 28: -3.90 4.64 1.99; O 99: -0.07 0.52 3.06; O 141: -0.32 3.58 1.43; O 79: 2.19 1.83 1.37; Ga 24: -3.70 2.37 4.48; O 77: -3.11 -1.26 -1.56; O 144: -5.10 0.43 -0.50; O 120: -2.59 4.87 0.45; O 111: -1.07 -2.54 -2.62; O 129: 2.04 1.59 -2.06; Ga 11: -1.98 -0.92 -3.19; O 101: -3.79 4.17 3.92; Zn 69: 3.03 -1.86 0.15; O 124: -5.38 1.67 4.16; Zn 52: 3.04 2.05 -0.39; Ga 9: 6.25 2.20 2.69; O 114: -5.12 3.04 -1.59", "atoms": [{"line": "O 1s of atom 83", "is": "a hydroxyl's O", "neighbours_(and_how_many_O_each_metal_has)": "Ga at 1.92 Å (4 O), Zn at 2.05 Å (4 O), Zn at 2.16 Å (4 O); H at 1.005 Å", "from_the_defect_Å": 1.01, "in_the_perfect_film": "Ga at 1.80 Å (4 O), Zn at 1.94 Å (4 O), Zn at 1.94 Å (4 O)", "moved_from_there_Å": 0.48, "initial-state_shift_in_r²SCAN_eV": 1.46, "of_which_the_change_from_the_perfect_film_eV": 1.92, "shift_with_the_hole_eV": {"r²SCAN": 2.02, "LAK": 2.14, "HSE06": 2.1}}, {"line": "Zn 2p of atom 63", "is": "the nearest metal to an H on metal", "neighbours": "O at 1.93, 2.01 and 2.04 Å; H at 1.64 Å; nearest metal Zn at 2.92 Å", "from_the_defect_Å": 1.64, "in_the_perfect_film": "O at 1.93, 1.94, 1.99 and 2.00 Å; nearest metal Zn at 2.83 Å", "moved_from_there_Å": 0.17, "initial-state_shift_in_r²SCAN_eV": 0.66, "of_which_the_change_from_the_perfect_film_eV": 0.83, "shift_with_the_hole_eV": {"r²SCAN": 0.34, "LAK": 0.32, "HSE06": 0.31}}], "other_atoms_within_4_Å": {"columns": "the atom (and its neighbours), its distance from the defect in Å, its initial-state shift in r²SCAN, and the change in that from the perfect film, in eV", "rows": ["Zn 67 (3 O and 1 H, was 4 O) 1.68 0.36 0.64", "O 72 (InGaZn) 1.71 0.27 0.51", "Ga 27 (4 O) 2.39 0.71 0.93", "Zn 41 (4 O) 2.45 0.75 0.96", "Zn 43 (4 O) 2.62 0.25 0.55", "Zn 68 (4 O) 2.66 0.11 0.17", "O 137 (Ga2Zn) 2.66 0.46 0.16", "Zn 48 (3 O, was 4 O) 2.74 0.71 0.66", "O 109 (InGaZn) 2.82 0.38 0.33", "O 100 (InZn3) 2.86 -0.21 0.28", "O 148 (InZn2) 2.88 -0.59 0.06", "O 145 (GaZn2) 2.97 0.22 0.32", "In 0 (4 O) 3.02 0.63 0.31", "O 80 (GaZn3) 3.04 -0.24 0.20", "Zn 28 (4 O) 3.08 0.35 -0.04", "O 99 (InZn3) 3.10 0.40 0.17", "O 141 (GaZn3) 3.12 0.46 0.06", "O 79 (GaZn3) 3.17 0.45 0.07", "Ga 24 (4 O) 3.20 -0.05 0.06", "O 77 (Ga2Zn2) 3.24 0.76 0.40", "O 144 (GaZn3, was GaZn2) 3.26 0.65 0.98", "O 120 (Zn4) 3.26 0.20 -0.02", "O 111 (GaZn3) 3.27 -0.20 0.30", "O 129 (InGaZn2) 3.31 0.37 0.07", "Ga 11 (5 O) 3.47 -0.03 0.17", "O 101 (GaZn3) 3.55 0.57 -0.17", "Zn 69 (4 O) 3.56 -0.37 0.05", "O 124 (Ga2Zn) 3.69 0.08 -0.03", "Zn 52 (4 O) 3.69 0.24 0.16", "Ga 9 (4 O) 3.70 -0.05 -0.01", "O 114 (Ga3) 3.98 0.74 0.36"]}, "initial-state_shifts_in_r²SCAN_of_the_cell's_82_O_other_than_a_hydroxyl's": {"mean_change_from_the_perfect_film_of_the_18_within_4_Å_eV": 0.23, "greatest_eV": {"here": 0.76, "at_the_same_sites_in_the_perfect_film": 0.74}, "number_over_+0.8_eV": {"here": 0, "at_the_same_sites_in_the_perfect_film": 0}}, "rough_addition_to_the_shifts_beside_the_defect_if_it_were_alone,_with_no_background_or_free_carriers,_as_a_point_charge_in_the_film's_calculated_static_permittivity_eV": 0.46, "mean_seconds_for_one_hole_on_16_vCPUs,_with_the_last_two_starting_from_r²SCAN's_orbitals": {"the start in PBEsol": 210, "r²SCAN": 262, "LAK": 344, "HSE06": 2290}, "run_times": ["r²SCAN ground state, with core levels and field gradients, in VASP, 2 runs (154 to 155 atoms): 448 to 504 s each on 16 vCPUs (AMD EPYC, Intel Xeon).", "single points with a core hole in r²SCAN, then LAK, then HSE06, in VASP, 2 runs (155 atoms): 2,238 to 3,977 s each on 16 vCPUs (AMD EPYC).", "LAK ground state, with core levels and field gradients, in VASP (155 atoms): 688 s on 16 vCPUs (AMD EPYC).", "HSE06 ground state, with core levels and field gradients, in VASP (155 atoms): 3,378 s on 16 vCPUs (AMD EPYC)."]}